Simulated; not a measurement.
{"formula": "Rb3Sc2F9", "space_group": "R-3c", "property": "band gap", "method": {"name": "HSE06, without phonons or spin–orbit coupling, but for the values that name the coupling", "program": "dft"}, "structure": {"cell": {"a": 10.672, "c": 14.231}, "sites": [["Rb", "18e", 0.338, 0, 0.25], ["Sc", "12c", 0, 0, 0.1434], ["F", "18e", 0.8604, 0, 0.25], ["F", "36f", 0.0049, 0.1676, 0.4133]], "relaxed_in": "r²SCAN", "starting_structure": "a calculated one from the Alexandria database"}, "values": {"band_gap_eV": 9.13, "gap_type": "direct", "valence_top_at": "Γ", "conduction_bottom_at": "Γ", "least_direct_gap_eV": 9.13, "band_gap_with_spin_orbit_eV": 9.13}, "ground_state": {"method": "r²SCAN", "program": "dft", "energy_above_hull_meV_per_atom": 35, "band_gap_eV": 7.44, "magnetic_order": "none"}, "notes_on_the_results": {"notes": ["Spin–orbit coupling doesn't change the gap in r²SCAN on this structure, and so is taken not to change HSE06's."], "on_the_method": {"known_error": "In our tests on 19 halides to which it gave over 6 eV, HSE06 was 2 eV narrower than the measured gap on average."}}, "run_times": {"this_property": ["HSE06 single point with band energies (28 atoms, 3×3×3 k-mesh, bands at 5 k-points): 35 s on 16 vCPUs (AMD EPYC).", "r²SCAN+SOC single point with band energies (28 atoms, 3×3×3 k-mesh, with a search for the band edges over many further k-points): 10 s on 16 vCPUs (AMD EPYC).", "Together these used 12 vCPU-minutes.", "Of these, the runs added for a study of the band edges with spin–orbit coupling (methods run: r²SCAN+SOC) used 2.7 vCPU-minutes.", "A calculation may also rest on runs that weren't added for it."]}}